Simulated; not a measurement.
{"formula": "HoMn12", "space_group": "I-4m2", "property": "magnetic moments under pressure", "method": {"name": "r²SCAN, from cells of slightly less and more volume with the shape and atoms relaxed, at 0 K", "program": "our DFT code", "known_error": "In our tests of r²SCAN on three strongly magnetic metals, the net moment's fall with pressure was within 12% of the measured one in two of them, but three times too small in YFe₂, and in 29 crystals whose d ln m/d ln V was 1 or more, another meta-GGA found no magnetic order in half, and typically differed by a factor of two in the rest; none of those tests used our PAW files with 4f in the core."}, "notes": ["r²SCAN can give V, Cr or Mn moments that are too large, or that the real metal lacks, and may then make it far too soft. In one test, on ten metals in which a third or more of the atoms were of those elements and had at least 1 μB, three bulk moduli were 24 to 43% below the measured ones, and the rest within 18%.", "The remaining notes are on the crystal's structure and ground state.", "Ho is calculated as trivalent, with its 4f electrons held in the core, so their moment and levels are left out. Its PAW file is pslibrary's, regenerated with an added f projector that was set by agreement with VASP.", "r²SCAN can give a metal moments that are too large, or that the real one lacks, and can choose the wrong order.", "r²SCAN's large moments on Mn made several metals' volumes over 5% too large in our tests."], "caution": "The crystal's structure or ground state is in some doubt; see the notes after the results.", "structure": {"cell": {"a": 9.043, "c": 5.031}, "sites": [["Ho", "2a", 0, 0, 0], ["Mn", "8h", 0.2463, 0.7463, 0.25], ["Mn", "8i", 0.2235, 0, 0.5275], ["Mn", "8i", 0.3516, 0, 0.036]], "relaxed_in": "r²SCAN", "starting_structure": "a measured one from the Crystallography Open Database"}, "values": {"log_moment_slope_with_log_volume": 0.73, "hydrostatic_bulk_modulus_GPa": 67.1}, "ground_state": {"method": "r²SCAN", "program": "our DFT code", "energy_above_hull_meV_per_atom": 14, "magnetic_order_without_4f_moments": "antiferromagnetic", "kind_of_order_is_decided_in_this_method": false}, "notes_on_the_results": {"notes": ["With 2% less and more volume (steps of 0.02 in ln V), and the shape and atoms relaxed, in the same magnetic order, the pressure changes by +1.38 and −1.30 GPa, which is a bulk modulus of 67.1 GPa. Each 1% of volume changes a by 0.32% and c by 0.36%.", "The integral of the spin density's size, which is 3.64 μB per atom, changes by −1.49% when squeezed and by +1.43% when stretched, so d ln m/d ln V is 0.73.", "The remaining notes are on the crystal's structure and ground state.", "Its volume ends 18% larger than in the measured structure from which it began, which is beyond the usual error.", "The crystal's relaxation began in space group I4/mmm with 13 atoms in the primitive cell, and didn't keep that symmetry.", "The magnetic order is undecided, since the runs disagree on how the lowest states rank.", "Against the structure on which the magnetic orders were first compared, the lowest one's relaxation strains the crystal by up to 1.9% and shifts atoms by up to 0.18 Å."]}, "run_times": {"this_property": ["Our DFT code, r²SCAN relaxation in a fixed cell, 5 runs (26 atoms, 250 k-points, spin-polarised): from 1.7 min (1 step) to 4.5 min (5 steps) on 16 vCPUs (AMD EPYC), summing to 15 min."]}}